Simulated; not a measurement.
{"material": "ZrO2 with Ge on 18.8% of the cation sites, stress-free", "wanted": "its permittivity, stiffness and piezoelectric constants", "series": ["Fluorite oxides with 6 Ge on cation sites, in a cell of 32 formula units, stress-free: the host changes", "ZrO2 with 6 X on cation sites, in a cell of 32 formula units, stress-free: the element X changes", "ZrO2 with n Ge on cation sites, in a cell of 32 formula units, stress-free: the number n changes"], "method": "Plane-wave PAW DFT in our DFT code, at 0 K, in a neutral periodic cell of 32 formula units, Zr26Ge6O64, with a smooth cutoff centred at 570 eV (510 in HSE06). Structures were searched with the learned potential PET-MAD, and relaxed on the forces of r²SCAN+rVV10. The cations are in one fixed quasi-random arrangement. The search for the tetragonal phase leans against forms in which Hf and Zr lose their eighth bond, so such a form can lie lower. The cell's edges are relaxed and its angles held, but for the monoclinic one. Values in r²SCAN, PBEsol, LDA and HSE06 are each relaxed again in that functional, on its own lattice. Gaps are between the last filled and the first empty level on four k-points that include Γ, after a search for lower electronic states. Optical permittivities and Born charges are by perturbation theory, on k-points that our DFT code refines. The ions' harmonic response, the stiffness and the Berry phases are by finite differences on the k-point (¼, ¼, ¼), and in HSE06 on those four points.", "definitions": "Permittivities are relative and at fixed strain, stiffnesses are at fixed field, and piezoelectric constants are the proper ones. All are those of one domain, with no part from moving walls, hopping defects or a change of phase. Axes 1, 2 and 3 are x, y and z, which lie along or near each cell's a, b and c. In the polar phase a is the long axis, and c points along the polarisation as counted from the fluorite structure. The tetragonal phase has a cell like the fluorite's, and its fourfold axis is that of its largest shift, which is usually a. d33f is along c, with the plane across it clamped. A mean is a third of the trace. The effective polar frequency is that at which one vibration with all the Born charges' strength would give the ions' part of the permittivity. The shifts are means along axis 3, for a field or a strain along it, and linearity is tested only there. Coordinations are Hoppe's effective ones.", "known_errors": ["Mean errors of r²SCAN+rVV10 against measurements at room temperature, with marks that were set beforehand: monoclinic and polar fluorites' static permittivity, 17% on 4 values (mark 25%); bulk yttria-stabilised zirconia's static permittivity, 21% on 4 values (mark 20%) and 44% on 1 change with doping, which misses; doped tetragonal and cubic films' static permittivity, 41% on 6 values (mark 25%), which misses; yttria-stabilised zirconia's optical permittivity, 9% on 1 value (mark 10%).", "For HfO2 and its alloys alone, the sizes were off by these amounts: static permittivity −31 to +145% (8 values).", "For ZrO2 and its alloys alone, the sizes were off by these amounts: static permittivity −11 to +27% (6 values); optical permittivity +9% (1 value).", "Laboratories differ by up to about half on these permittivities. Stiffnesses, piezoelectric constants, strained films and uncompensated vacancies weren't checked against measurements.", "Against denser k-meshes, in one or two doped cells, the semilocal permittivities, stiffnesses and e33 moved by 0.2% at most, and the shears' e by under 2%, but the one k-point splits tetragonal HfO2's two equal principal values by up to 6%.", "In 16 polar cells VASP, along our DFT code's patterns of shifts, differed on average by 2.9% in the ions' part of ε33, 3.7% in e33 and 0.6% in C33.", "In 3 doped hafnias, the standard deviation between two or three quasi-random arrangements was 0 to 2% in the monoclinic phase's mean static permittivity, 1 to 5% in the polar one's, 18 to 39% in the tetragonal one's and 7 to 43% in e33.", "In 5 doped zirconias, the standard deviation between two or three quasi-random arrangements was 0 to 1% in the monoclinic phase's mean static permittivity, 1 to 10% in the polar one's, 2 to 7% in the tetragonal one's and 3 to 32% in e33."], "doubts": ["Some of these results are doubtful; see the notes after them."], "phases": {"polar orthorhombic (Pca2₁)": {"not_found": "It relaxed to a structure nearer to the tetragonal phase. It ended 0.30 Å rms from the pure tetragonal phase, with 2 atoms over 0.7 Å from its sites, and 11% of the way to the polar phase."}, "tetragonal (P4₂/nmc)": {"mean_static_permittivity": {"r²SCAN+rVV10": 30.8, "r²SCAN": 31.6, "PBEsol": 33.6, "LDA": 31.7, "HSE06": 27.7}, "static_permittivity's_principal_values": {"r²SCAN+rVV10": [18.9, 35.8, 37.9], "r²SCAN": [18.4, 34.4, 42.0], "PBEsol": [20.0, 38.9, 41.8], "LDA": [19.9, 35.3, 39.8], "HSE06": [18.0, 29.8, 35.3]}, "mean_optical_permittivity": {"r²SCAN+rVV10": 4.93, "r²SCAN": 4.9, "PBEsol": 5.41, "LDA": 5.38, "HSE06": 4.53}, "Hill_bulk_and_shear_moduli_GPa": {"r²SCAN+rVV10": [198, 52]}, "gap_eV": {"r²SCAN+rVV10": 3.98, "r²SCAN": 3.99, "PBEsol": 3.35, "LDA": 3.38, "HSE06": 5.38}, "lattice_constants_A": {"r²SCAN+rVV10": [5.237, 5.023, 5.022], "r²SCAN": [5.262, 5.033, 5.032], "PBEsol": [5.218, 5.017, 5.017], "LDA": [5.155, 4.981, 4.981], "HSE06": [5.283, 5.005, 5.046]}, "share_of_Hf_and_Zr_with_eight_bonds_of_those_that_vacancies_allow": {"r²SCAN+rVV10": 0.85, "r²SCAN": 0.69, "PBEsol": 0.85, "LDA": 0.88, "HSE06": 0.5}, "what_explains_them_in_r²SCAN+rVV10": {"volume_per_cation_site_A3": 33.03, "density_g_per_cm3": 6.02, "by_element": {"Ge": {"coordination": 4.5, "bond_A": 1.836, "bader_charge_e": 2.5, "mean_born_charge_e": 4.15, "shift_against_O_pm_per_MV_per_cm": 0.95}, "Zr": {"coordination": 6.4, "bond_A": 2.133, "bader_charge_e": 2.69, "mean_born_charge_e": 5.37, "shift_against_O_pm_per_MV_per_cm": 1.39}, "O": {"coordination": 2.7, "bond_A": 2.042, "bader_charge_e": -1.33, "mean_born_charge_e": -2.57}}, "largest_shear_stress_that_the_held_shape_leaves_GPa": 0.6, "anions'_mean_tetragonal_shift_along_a_b_c_A": [0.35, 0.07, 0.04], "effective_polar_frequency_per_cm": 263, "ions'_part_of_the_permittivity_33": {"linear": 31.8, "between fields of ±1 MV/cm": 32.0}}}, "monoclinic (P2₁/c)": {"mean_static_permittivity": {"r²SCAN+rVV10": 20.1, "r²SCAN": 19.7, "PBEsol": 20.7, "LDA": 20.4, "HSE06": 18.9}, "static_permittivity's_principal_values": {"r²SCAN+rVV10": [16.2, 20.0, 24.2], "r²SCAN": [16.1, 19.6, 23.6], "PBEsol": [17.3, 20.6, 24.4], "LDA": [16.9, 20.0, 24.3], "HSE06": [15.5, 18.5, 22.7]}, "mean_optical_permittivity": {"r²SCAN+rVV10": 4.76, "r²SCAN": 4.73, "PBEsol": 5.2, "LDA": 5.18, "HSE06": 4.41}, "Hill_bulk_and_shear_moduli_GPa": {"r²SCAN+rVV10": [176, 76]}, "gap_eV": {"r²SCAN+rVV10": 4.08, "r²SCAN": 4.07, "PBEsol": 3.38, "LDA": 3.42, "HSE06": 5.27}, "lattice_constants_A": {"r²SCAN+rVV10": [5.378, 5.078, 5.058], "r²SCAN": [5.398, 5.094, 5.077], "PBEsol": [5.361, 5.077, 5.071], "LDA": [5.306, 5.037, 5.032], "HSE06": [5.383, 5.086, 5.069]}, "what_explains_them_in_r²SCAN+rVV10": {"angles_deg": [90.0, 90.0, 97.4], "volume_per_cation_site_A3": 34.25, "density_g_per_cm3": 5.805, "by_element": {"Ge": {"coordination": 5.0, "bond_A": 1.878, "bader_charge_e": 2.51, "mean_born_charge_e": 4.3, "shift_against_O_pm_per_MV_per_cm": 0.72}, "Zr": {"coordination": 6.2, "bond_A": 2.115, "bader_charge_e": 2.68, "mean_born_charge_e": 5.26, "shift_against_O_pm_per_MV_per_cm": 0.65}, "O": {"coordination": 2.8, "bond_A": 2.054, "bader_charge_e": -1.33, "mean_born_charge_e": -2.54}}, "largest_shear_stress_that_the_held_shape_leaves_GPa": 1.5, "effective_polar_frequency_per_cm": 335, "ions'_part_of_the_permittivity_33": {"linear": 16.2, "between fields of ±1 MV/cm": 16.3}}}}, "changes": {"from": "ZrO2, stress-free", "the tetragonal phase's mean static permittivity": {"r²SCAN+rVV10": -17.9, "r²SCAN": -25.2, "PBEsol": -17.9, "LDA": -8.5, "HSE06": -24.6, "methods_agree_on_the_sign": "yes"}, "the monoclinic phase's mean static permittivity": {"r²SCAN+rVV10": 0.3, "r²SCAN": -0.4, "PBEsol": 0.1, "LDA": 0.9, "HSE06": -0.3, "methods_agree_on_the_sign": "no"}}, "r²SCAN+rVV10_structure_of_the_tetragonal_phase": {"cell_A": [[10.474, 0.0, 0.0], [0.0, 10.046, 0.0], [0.0, 0.0, 10.044]], "fractional_positions": {"Ge": "0.0003 0.9964 0.9971; 0.2499 0.5074 0.2506; 0.5171 0.2580 0.2564; 0.4743 0.4990 0.5045; 0.5178 0.7428 0.7477; 0.7594 0.4897 0.2437", "Zr": "0.9991 0.0000 0.4916; 0.0038 0.2410 0.2375; 0.9944 0.2404 0.7482; 0.9947 0.4958 0.9967; 0.0058 0.4965 0.4945; 0.0006 0.7569 0.2422; 0.0010 0.7518 0.7530; 0.2624 0.0059 0.2479; 0.2520 0.0020 0.7573; 0.2551 0.2568 0.0111; 0.2483 0.2492 0.5020; 0.2429 0.4958 0.7555; 0.2613 0.7484 0.9962; 0.2387 0.7570 0.4963; 0.5061 0.9966 0.0005; 0.4872 0.0017 0.5064; 0.5109 0.2694 0.7364; 0.4930 0.5001 0.0033; 0.5070 0.7316 0.2707; 0.7359 0.9860 0.2535; 0.7384 0.0044 0.7440; 0.7406 0.2468 0.9916; 0.7601 0.2507 0.4820; 0.7552 0.5043 0.7445; 0.7497 0.7486 0.0084; 0.7561 0.7365 0.5015", "O": "0.1622 0.1365 0.1407; 0.1004 0.1412 0.3858; 0.1447 0.1242 0.6353; 0.0865 0.0986 0.8826; 0.0917 0.3685 0.1097; 0.1691 0.3941 0.3588; 0.1016 0.3683 0.6160; 0.1485 0.3514 0.8628; 0.1659 0.6289 0.1504; 0.0850 0.6459 0.3902; 0.1554 0.6239 0.6300; 0.0984 0.6136 0.8779; 0.0929 0.8838 0.0988; 0.1446 0.8837 0.3570; 0.0880 0.8644 0.6067; 0.1668 0.8462 0.8465; 0.4151 0.1482 0.1547; 0.3421 0.1049 0.4017; 0.3920 0.1443 0.6406; 0.3406 0.0981 0.9093; 0.3343 0.4110 0.1295; 0.4317 0.3534 0.3819; 0.3527 0.4016 0.6073; 0.3975 0.3583 0.8762; 0.4152 0.6491 0.1202; 0.3419 0.5987 0.3759; 0.4159 0.6425 0.6332; 0.3409 0.5964 0.8929; 0.3476 0.8998 0.1019; 0.3944 0.8602 0.3681; 0.3310 0.9015 0.6015; 0.4176 0.8474 0.8596; 0.6649 0.0971 0.1025; 0.5943 0.1307 0.3570; 0.6429 0.1339 0.6089; 0.5895 0.1377 0.8664; 0.5780 0.3413 0.1107; 0.6765 0.3704 0.3395; 0.5968 0.4067 0.6047; 0.6458 0.3901 0.8706; 0.6600 0.5955 0.1435; 0.5836 0.6119 0.4175; 0.6626 0.6607 0.6604; 0.5876 0.6475 0.8900; 0.5969 0.8570 0.1397; 0.6417 0.8732 0.3982; 0.5743 0.8907 0.6579; 0.6672 0.8986 0.9013; 0.9154 0.1180 0.0936; 0.8515 0.1166 0.3536; 0.8951 0.1238 0.6071; 0.8352 0.1447 0.8472; 0.8405 0.3782 0.1312; 0.9209 0.3556 0.3825; 0.8470 0.3701 0.6246; 0.8955 0.3798 0.8724; 0.9103 0.6316 0.1121; 0.8366 0.6014 0.3577; 0.9019 0.6216 0.6151; 0.8475 0.6371 0.8670; 0.8447 0.8651 0.1427; 0.8940 0.8595 0.3869; 0.8400 0.8679 0.6388; 0.9143 0.8862 0.8912"}}, "notes_on_the_results": {"doubts": ["In r²SCAN and HSE06 the tetragonal cell has distorted with the cell's own period, and only 50 to 69% of the Hf and Zr that could have eight bonds keep them. That can halve its permittivity. The other methods are in a less distorted form.", "The tetragonal phase's atoms moved further after its cell was relaxed, which leaves a stress of 0.8 GPa in r²SCAN.", "In r²SCAN+rVV10, r²SCAN, PBEsol and HSE06 the monoclinic cell lies 25 to 36% of the way from the pure phase to the polar phase or the tetragonal phase, so its permittivity can be far from an undistorted one's."]}, "run_times": ["one phase's search with PET-MAD, and its r²SCAN+rVV10 relaxations in our DFT code, 3 runs (96 atoms): 514 to 531 s each on 4 vCPUs (AMD EPYC).", "one phase's search with PET-MAD, and its r²SCAN+rVV10 relaxations in our DFT code, 3 runs (96 atoms): 372 to 556 s each on 8 vCPUs (AMD EPYC).", "r²SCAN+rVV10 relaxations and responses to fields and strains, for 2 phases, in our DFT code (96 atoms): 3,137 s on 8 vCPUs (AMD EPYC).", "the phases relaxed again in r²SCAN, in our DFT code, with steps from PET-MAD (96 atoms): 142 s on 4 vCPUs (AMD EPYC).", "r²SCAN relaxations and responses to fields and strains, for 2 phases, in our DFT code (96 atoms): 1,159 s on 8 vCPUs (AMD EPYC).", "the phases relaxed again in PBEsol, in our DFT code, with steps from PET-MAD (96 atoms): 101 s on 4 vCPUs (AMD EPYC).", "PBEsol relaxations and responses to fields and strains, for 2 phases, in our DFT code (96 atoms): 764 s on 8 vCPUs (AMD EPYC).", "the phases relaxed again in LDA, in our DFT code, with steps from PET-MAD (96 atoms): 124 s on 4 vCPUs (AMD EPYC).", "LDA relaxations and responses to fields and strains, for 2 phases, in our DFT code (96 atoms): 702 s on 8 vCPUs (AMD EPYC).", "HSE06 relaxations and responses to fields and strains, for 2 phases, in our DFT code (96 atoms): 171 s on one H200."]}